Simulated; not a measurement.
{"formula": "Ba4BiAsO", "space_group": "I4mm", "property": "second-order optical susceptibility", "method": {"name": "r²SCAN perturbation theory to third order, for the electrons at low frequency with the ions held, on the structure from r²SCAN+rVV10", "program": "The DFT code, with our own scripts for the figures over directions", "known_error": "In our tests on CdTe, ZnGeP₂, GaAs and ZnO, whose gaps in r²SCAN are under 1.5 eV, the largest entries were 1.2, 1.2, 1.35 and 3.2 times those measured with infrared light (ZnO's by Zu et al., arXiv:2304.14532), and a smaller entry was far rougher."}, "notes": ["The response has local fields but no excitons, and keeps r²SCAN's own gap, which is about 0.9 eV on its k-mesh, though a mesh can miss the band edges.", "d is half of χ⁽²⁾, in Voigt's notation with x, y and z along a, b and c. Symmetry, and Kleinman's at low frequency, gives the entries that aren't listed, and all change sign in the inverted crystal.", "A powder's d is Kurtz and Perry's root mean square over orientations, which ignores phase matching. The largest d is a size, without its sign.", "If spin–orbit coupling, which this response leaves out, makes the real gap narrower than r²SCAN's is without it, the electrons' response is probably larger, and if it closes or inverts the gap these values don't hold.", "Where a cation has a lone pair, as Pb, Bi and Sn can, r²SCAN can greatly overstate the polar distortion, as it did in PbTiO₃ and Sn₂P₂S₆.", "The tests that give the known error had no compound of Bi.", "The remaining notes are on the crystal's structure and ground state.", "The ground state's two gaps alone don't show whether spin–orbit coupling has inverted the bands.", "Without spin–orbit coupling, the gap in r²SCAN+rVV10 of a compound of Pb, Bi or Po can be far wider than the real one, as it is in PbTe and Bi₂Te₃.", "With spin–orbit coupling a gap in r²SCAN+rVV10 is usually too narrow, unless the bands are inverted, so it needn't be nearer the real one than the gap without."], "structure": {"cell": {"a": 5.169, "c": 18.385}, "sites": [["Ba", "2a", 0, 0, 0], ["Ba", "2a", 0, 0, 0.3566], ["Ba", "4b", 0, 0.5, 0.1608], ["Bi", "2a", 0, 0, 0.8048], ["As", "2a", 0, 0, 0.5341], ["O", "2a", 0, 0, 0.1395]], "relaxed_in": "r²SCAN+rVV10", "starting_structure": "a calculated one, made by putting other elements into a structure from the Materials Project or the Crystallography Open Database and relaxing it with the learned potential PET-OMat"}, "values": {"powder_d_pm_per_V": 20.9, "largest_d_with_pump_and_harmonic_polarised_alike_pm_per_V": 43.8, "light_polarised_for_that_d": "along c", "d_pm_per_V": {"d33": 43.8, "d31": -16.9}, "refractive_indices_for_light_polarised": {"across c": 2.885, "along c": 2.804}, "miller_ratio_pm_per_V": 0.057}, "ground_state": {"method": "r²SCAN+rVV10", "program": "dft", "energy_above_hull_meV_per_atom": 0, "magnetic_order": "none"}, "notes_on_the_results": {"notes": ["Miller's ratio is the powder's d over the cube of the mean linear susceptibility. The run bounds its own numerical error at 0.10 pm/V in an entry of d."]}, "run_times": {"this_property": ["r²SCAN DFPT Raman tensors and χ⁽²⁾ with their ground state (7 atoms, 5×5×5 k-mesh, 12×12×12 k-mesh for the density and further k-points of its own for the field's response): 8.8 min on 16 vCPUs (Intel Xeon)."]}}